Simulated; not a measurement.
{"formula": "GdGeSbO6", "space_group": "P312", "property": "electric field gradients and quadrupole couplings", "method": {"name": "r²SCAN", "program": "dft", "known_error": "In our tests on 74 crystals, none a known magnet or with a U, 83 quadrupole couplings lay typically 10% from the measured ones, but small ones can be far off, and in four salts with nearly degenerate d orbitals Fe's Mössbauer splittings were mostly 1.6 to 3 times too large."}, "notes": ["The gradients are for atoms at rest. Vzz is the tensor's principal value of largest size. A coupling is the size of eQVzz/h, for the isotope's tabulated quadrupole moment Q (Stone, IAEA, INDC(NDS)-0833, 2021).", "Spin–orbit coupling is left out, which can move the gradients at and beside Gd and Sb. In our tests it moved some heavy elements' by next to nothing, and Bi's in Bi₂Se₃ by over half.", "The gradient at Gd is less sure than the known error says: in our tests on three metals, Gd's was 0.4 to 1.6 times the measured one.", "The gradients are those of the magnetic state, whose order, uneven filling of the orbitals or slight distortion can give a site a gradient or an asymmetry that the structure's symmetry forbids. Where it makes a site's atoms differ, the largest is given. An NQR line leaves out the hyperfine field of that order, which would split it.", "The remaining notes are on the crystal's structure and ground state.", "The gap in r²SCAN is typically 20 to 30% too narrow, by our tests.", "r²SCAN can choose the wrong magnetic order, or give one to a crystal that really has none."], "caution": "The crystal's structure or ground state is in some doubt; see the notes after the results.", "structure": {"cell": {"a": 5.091, "c": 4.984}, "sites": [["Gd", "1a", 0, 0, 0], ["Ge", "1d", "1/3", "2/3", 0.5], ["Sb", "1f", "2/3", "1/3", 0.5], ["O", "6l", 0.0118, 0.3726, 0.2848]], "relaxed_in": "r²SCAN", "starting_structure": "a calculated one, made by putting other elements into a structure from the Materials Project or the Crystallography Open Database and relaxing it with the learned potential PET-OMat"}, "values": {"sites": {"Gd": {"Vzz_1e21_V_per_m2": -9.43, "asymmetry": 0.0, "isotope": "155Gd", "quadrupole_coupling_size_MHz": 290, "highest_NQR_line_MHz": 145}, "Ge": {"Vzz_1e21_V_per_m2": 1.2, "asymmetry": 0.0, "isotope": "73Ge", "quadrupole_coupling_size_MHz": 5.7, "highest_NQR_line_MHz": 0.95}, "Sb": {"Vzz_1e21_V_per_m2": 4.36, "asymmetry": 0.0, "Vzz_axis": "along c", "isotope": "121Sb", "quadrupole_coupling_size_MHz": 57.3, "highest_NQR_line_MHz": 17.2}, "O": {"Vzz_1e21_V_per_m2": -8.4, "asymmetry": 0.66, "isotope": "17O", "quadrupole_coupling_size_MHz": 5.2, "highest_NQR_line_MHz": 1.45}}}, "ground_state": {"method": "r²SCAN", "program": "dft", "energy_above_hull_meV_per_atom": 0, "magnetic_order": "ferromagnetic", "kind_of_order_is_decided_in_this_method": false}, "notes_on_the_results": {"notes": ["By Löwdin's projections, Sb's p orbital along the axis of Vzz holds 0.58 electrons, and the two across it 0.59 each on average. These counts move charge from anions to cations, so they compare only between sites with like neighbours, and to about 0.03 electron. In our tests an imbalance of under 0.2 electron followed the gradient poorly.", "The remaining notes are on the crystal's structure and ground state.", "The magnetic order is undecided, since the lowest states are too close to rank with confidence.", "The gap depends on the order: in r²SCAN and on the same k-points, another state, with opposed spins and no net moment, has a gap that is 0.07 eV wider."]}, "run_times": {"this_property": ["r²SCAN single point with electric field gradients (9 atoms, 8×8×8 k-mesh, spin-polarised): 72 s on 4 vCPUs (AMD EPYC).", "r²SCAN single point (9 atoms, 8×8×8 k-mesh, spin-polarised): 1.8 min on 4 vCPUs (Intel Xeon).", "Together these used 12 vCPU-minutes."]}}